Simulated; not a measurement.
{"formula": "CaLa2S4", "space_group": "Pnma", "property": "orbital make-up of the electronic states", "method": {"name": "r²SCAN+rVV10, with Löwdin's projections of the states", "program": "our DFT code", "known_error": "In our tests on 61 crystals, our DFT code and VASP agreed within 0.05 eV on a centre and 1 point on a share nine times in ten, but another choice of orbitals often changes a share by 10 to 60% of itself, and typically moves a centre by 0.1 eV, or by 0.3 for an early metal's d and 0.7 for a metal's p."}, "notes": ["Our DFT code projects the states on free atoms' orbitals, made orthogonal by Löwdin's method, and our own script averages over energy, so counts and shares are approximate.", "A shell's centre is the mean energy of the middle 80% of its filled states, over all its element's atoms, and its marks are the means around their 10% and 90% points. Its count includes its share of the bonds, so a formally empty shell has one too.", "Energies are from the valence-band top, and states are counted down to −12 eV, or −17 for La 5d and S 3p. A shell may have gaps between its marks, so its centre is a mean and needn't be a level. Weight in a distant band can pull a mark far out, and the centre too.", "The shares of the highest filled and the lowest empty state are means over any states that are degenerate with them. Those within 0.3 eV can differ, since a flatter band nearby can outweigh that state.", "The rest of the states lies in shells that aren't named, such as most elements' outer s, or in no orbital, as between the atoms. Most metals' empty p shells aren't projected on, so their neighbours' counts and shares take in part of that weight.", "The empty d shell of Ca is projected on for the shares, and not for the counts.", "The d shells of Ca and La are wide enough to take in part of the neighbours' states, so their weight in the filled states can be too high.", "The f shell of La is empty in the free atom, so its count is mixed in from other states, and its weight in the filled states depends much on the projection.", "r²SCAN puts the empty f levels of La too low, so their share of the lowest empty states can be too high.", "The remaining notes are on the crystal's structure and ground state.", "The gap in r²SCAN+rVV10 is typically 20 to 30% too narrow, by our tests."], "values": {"filled_shells": {"La 5d": {"electrons_per_atom": 1.8, "centre_eV": null, "lower_mark_eV": null, "upper_mark_eV": -0.9}, "La 4f": {"electrons_per_atom": 0.2, "centre_eV": -0.99, "lower_mark_eV": -4.1, "upper_mark_eV": -0.3}, "S 3p": {"electrons_per_atom": 4.9, "centre_eV": -1.45, "lower_mark_eV": -2.6, "upper_mark_eV": -0.4}}, "shares_within_0.3_eV_of_the_valence_band_top_percent": {"S 3p": 87, "La 4f": 5, "La 5d": 4, "Ca 3d": 2, "the rest": 3}, "shares_within_0.3_eV_of_the_conduction_band_bottom_percent": {"La 5d": 60, "Ca 3d": 23, "S 3p": 7, "La 4f": 4, "the rest": 6}, "shares_of_the_highest_filled_state_percent": {"S 3p": 88, "La 4f": 7, "Ca 3d": 1, "La 5d": 1, "the rest": 2}, "shares_of_the_lowest_empty_state_percent": {"La 5d": 61, "Ca 3d": 25, "S 3p": 6, "La 4f": 2, "the rest": 6}}, "structure": {"cell": {"a": 13.599, "b": 4.075, "c": 13.496}, "sites": [["Ca", "4c", 0.1274, 0.25, 0.075], ["La", "4c", 0.3602, 0.25, 0.2917], ["La", "4c", 0.3878, 0.25, 0.9122], ["S", "4c", 0.02, 0.25, 0.8834], ["S", "4c", 0.2512, 0.25, 0.4744], ["S", "4c", 0.2774, 0.25, 0.7309], ["S", "4c", 0.4697, 0.25, 0.1122]], "relaxed_in": "r²SCAN+rVV10", "starting_structure": "a guess, made by putting other elements into another crystal's structure, and relaxing or resizing it with learned potentials"}, "ground_state": {"method": "r²SCAN+rVV10", "program": "our DFT code", "energy_above_hull_meV_per_atom": 103, "magnetic_order": "none"}, "notes_on_the_results": {"notes": ["Part of La 5d lies far down, among the s bands, which pull its lower mark down to −11.1 eV, and can pull its centre too, which comes out at −2.93 eV, so neither is given as a value.", "The remaining notes are on the crystal's structure and ground state.", "Another structure of this formula, one from the Materials Project in space group I-42d, lies 97 meV per atom below the crystal."]}, "run_times": {"this_property": ["Our DFT code, r²SCAN+rVV10 single point with density of states, 2 runs (28 atoms, 54 k-points, 280-point k-mesh for the density of states): 2.1 to 2.7 min each on 16 vCPUs (Intel Xeon).", "Of these, the runs added for the analysis of the shells (methods run: r²SCAN+rVV10) used 43 vCPU-minutes.", "Of these, the runs added for the analysis of the band edges (methods run: r²SCAN+rVV10) used 34 vCPU-minutes.", "A calculation may also rest on runs that weren't added for it."]}}